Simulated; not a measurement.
{"material": "amorphous Si₀.₈Hf₀.₂O₂ on Ge₇Sn", "family": "amorphous insulators on silicon, germanium and other cubic channels", "design": {"channel": "Ge7Sn", "host": "Si", "guest": "Hf", "share": 0.2, "nitrogen": 0}, "what": "one periodic stack of amorphous Si₀.₈Hf₀.₂O₂ and Ge₇Sn(001), with two interfaces", "formula": "Hf10Sn12Ge76O116Si40", "method": "A stack is periodic, with two abrupt interfaces on Ge₇Sn(001), and has no native oxide, interlayer, hydrogen or fixed charge. The insulator has just enough extra anions to take the electrons of the faces' cut bonds. The channel is an unstrained, ordered cell of eight atoms, and not a random alloy. The insulator was melted and quenched between the faces by the learned potential PET-MAD, with every mass set to 25 u, under restraints that keep the channel whole, its back bonds free of anions, the anions apart and the film unpolarised. Then r²SCAN relaxed it for up to about eight steps at one k-point, with the channel's inner planes held, and lined up the two sides by the potentials at their atoms. The insulator's edges are medians over 6 cells of the glass alone, which PET-MAD quenched and r²SCAN relaxed. They are from PBE0 with 1/ε∞ of exact exchange, in one snapshot of PET-MAD's zero-point and 300 K vibrations. The channel's edges are HSE06's at r²SCAN's lattice, with the valence edge raised as spin–orbit coupling raises r²SCAN's. The code is our DFT code, but for the channel's lattice and spin–orbit shift and the glass's ε∞, which are VASP's.", "check_against_measurements": {"summary": "This method failed its check, against internal photoemission from one group on 12 channels and photoemission from seven groups on silicon. Between channels, a change in the insulator's conduction edge over the channel's valence edge was 0.68 eV off (root mean square), where 0.5 was allowed and predicting no change gives 0.70. A change of insulator was 0.69 eV off for electrons, against 0.64, and 0.87 for holes, against 0.92. Without silica, both were about twice as far off as predicting no change. Against internal photoemission, the conduction edges of insulators other than silica lay 0.5 eV too low on silicon, on average, and 0.5 eV too high on germanium. Barriers for holes were 0.7 eV too high on average, and Al₂O₃'s and HfO₂'s on silicon 0.9 to 2.3 eV too high. Nine of the alloy channels weren't compared, SiGe among them. The channel's gap, which the barrier for electrons subtracts, is unchecked, as are the density, the permittivity and the bonds.", "properties": {}}, "caveats": ["The potential feels no long-range field, and it sets where the ions near the interface end up, and so the interface's dipole. Melting eight pairs again in r²SCAN moved their mean barriers by up to 0.7 eV, and the standard errors leave that out.", "A stack has a gap if r²SCAN gives it over 0.3 eV at its one k-point. The others are averaged in, and the mean is unsound if they are the majority.", "By our own rule, a cell is partly crystallised if its cations' strongest Bragg peak is over half a perfect crystal's. Glassy ones have 0.15 to 0.4 of it, and some lie between.", "The hybrid's gaps of these glasses can miss those of real films by about 2 eV either way. Silica's is 9.9 eV against a measured 8.9 (Afanas'ev and Stesmans, 2000)."], "caution": "Some of these results are doubtful; see the notes after them.", "this_stack": {"electron_barrier_ev": 5.765, "hole_barrier_ev": 3.171, "r2scan_gap_at_one_k_point_ev": 0.426}, "mean_of_all_stacks": {"electron_barrier_ev": 4.623, "hole_barrier_ev": 4.314, "percent_with_a_gap": 90.0}, "partly_crystallised": false, "strongest_bragg_peak_of_the_cations": 0.179, "mean_atom_of_the_channel_faces": {"bonds_to_insulator_anions": 1.875, "bonds_to_insulator_cations": 0.0, "bonds_along_the_face": 0.0, "share_with_under_four_bonds": 0.125}, "largest_force_left_ev_angstrom": 0.127, "quench_ps": 13.8, "structure_from_learned_potential": {"lattice_angstrom": [[11.592, 0.0, 0.0], [0.0, 11.592, 0.0], [0.0, 0.0, 34.229]], "sites_fractional": [["Ge", 0.0548, 0.9938, 0.4262], ["Ge", 0.2379, 0.2319, 0.4232], ["Ge", 0.9933, 0.4756, 0.4103], ["Ge", 0.312, 0.7901, 0.4235], ["Ge", 0.5282, 0.9835, 0.4234], ["Ge", 0.7922, 0.269, 0.4198], ["Ge", 0.5085, 0.4622, 0.4348], ["Ge", 0.7849, 0.812, 0.4549], ["Ge", 0.1401, 0.3688, 0.3771], ["Sn", 0.399, 0.1278, 0.3837], ["Ge", 0.1551, 0.8723, 0.379], ["Sn", 0.3972, 0.611, 0.3866], ["Ge", 0.6425, 0.3836, 0.3834], ["Sn", 0.89, 0.0974, 0.3835], ["Ge", 0.649, 0.8532, 0.3828], ["Sn", 0.864, 0.6576, 0.3924], ["Ge", 0.0026, 0.247, 0.3388], ["Ge", 0.2599, 0.0073, 0.3379], ["Ge", 0.0102, 0.755, 0.3414], ["Ge", 0.2554, 0.5033, 0.3389], ["Ge", 0.5158, 0.2644, 0.3396], ["Ge", 0.7443, 0.9918, 0.3387], ["Ge", 0.5086, 0.7513, 0.3396], ["Ge", 0.7588, 0.5103, 0.3411], ["Ge", 0.125, 0.125, 0.2977], ["Ge", 0.375, 0.375, 0.2977], ["Ge", 0.125, 0.625, 0.2977], ["Ge", 0.375, 0.875, 0.2977], ["Ge", 0.625, 0.125, 0.2977], ["Ge", 0.875, 0.375, 0.2977], ["Ge", 0.625, 0.625, 0.2977], ["Ge", 0.875, 0.875, 0.2977], ["Ge", 0.0041, 0.9959, 0.2568], ["Ge", 0.2459, 0.2541, 0.2568], ["Ge", 0.0041, 0.4959, 0.2568], ["Ge", 0.2459, 0.7541, 0.2568], ["Ge", 0.5041, 0.9959, 0.2568], ["Ge", 0.7459, 0.2541, 0.2568], ["Ge", 0.5041, 0.4959, 0.2568], ["Ge", 0.7459, 0.7541, 0.2568], ["Ge", 0.125, 0.375, 0.2131], ["Sn", 0.375, 0.125, 0.2131], ["Ge", 0.125, 0.875, 0.2131], ["Sn", 0.375, 0.625, 0.2131], ["Ge", 0.625, 0.375, 0.2131], ["Sn", 0.875, 0.125, 0.2131], ["Ge", 0.625, 0.875, 0.2131], ["Sn", 0.875, 0.625, 0.2131], ["Ge", 0.0041, 0.2541, 0.1693], ["Ge", 0.2459, 0.9959, 0.1693], ["Ge", 0.0041, 0.7541, 0.1693], ["Ge", 0.2459, 0.4959, 0.1693], ["Ge", 0.5041, 0.2541, 0.1693], ["Ge", 0.7459, 0.9959, 0.1693], ["Ge", 0.5041, 0.7541, 0.1693], ["Ge", 0.7459, 0.4959, 0.1693], ["Ge", 0.125, 0.125, 0.1284], ["Ge", 0.375, 0.375, 0.1284], ["Ge", 0.125, 0.625, 0.1284], ["Ge", 0.375, 0.875, 0.1284], ["Ge", 0.625, 0.125, 0.1284], ["Ge", 0.875, 0.375, 0.1284], ["Ge", 0.625, 0.625, 0.1284], ["Ge", 0.875, 0.875, 0.1284], ["Ge", 0.998, 0.004, 0.0872], ["Ge", 0.235, 0.2596, 0.0871], ["Ge", 0.0075, 0.4958, 0.0854], ["Ge", 0.2395, 0.7571, 0.0864], ["Ge", 0.5057, 0.9927, 0.0862], ["Ge", 0.7376, 0.2639, 0.0857], ["Ge", 0.4993, 0.505, 0.0855], ["Ge", 0.7425, 0.7559, 0.0879], ["Ge", 0.1176, 0.3744, 0.0372], ["Sn", 0.3718, 0.1307, 0.0478], ["Ge", 0.1112, 0.8771, 0.0446], ["Sn", 0.3656, 0.6317, 0.0406], ["Ge", 0.6236, 0.3932, 0.0397], ["Sn", 0.8718, 0.1401, 0.0427], ["Ge", 0.6258, 0.8706, 0.0417], ["Sn", 0.8771, 0.6335, 0.0453], ["Ge", 0.9624, 0.2847, 0.9903], ["Ge", 0.2198, 0.018, 0.0066], ["Ge", 0.9585, 0.7954, 0.0003], ["Ge", 0.2626, 0.4783, 0.9957], ["Ge", 0.4683, 0.2867, 0.0051], ["Ge", 0.7531, 0.9945, 0.0017], ["Ge", 0.4994, 0.7572, 0.9956], ["Ge", 0.7703, 0.5032, 0.9964], ["O", 0.7374, 0.9281, 0.5795], ["Hf", 0.414, 0.6963, 0.7688], ["Si", 0.351, 0.3635, 0.6526], ["O", 0.0426, 0.9217, 0.9132], ["O", 0.6283, 0.3558, 0.8496], ["O", 0.2027, 0.5324, 0.9517], ["Hf", 0.347, 0.5284, 0.5782], ["O", 0.3036, 0.7106, 0.822], ["O", 0.7266, 0.7861, 0.6377], ["O", 0.7085, 0.9796, 0.7897], ["O", 0.7476, 0.595, 0.9552], ["O", 0.8149, 0.5181, 0.607], ["O", 0.1816, 0.9033, 0.8004], ["Si", 0.8015, 0.8453, 0.6726], ["Si", 0.9052, 0.4315, 0.7229], ["Si", 0.7654, 0.9496, 0.8307], ["Hf", 0.5492, 0.9433, 0.7716], ["Si", 0.5745, 0.2676, 0.8176], ["O", 0.4098, 0.8981, 0.4412], ["Si", 0.8135, 0.5775, 0.5641], ["Si", 0.2508, 0.9121, 0.7595], ["O", 0.9189, 0.5639, 0.7366], ["O", 0.6097, 0.4701, 0.915], ["Si", 0.023, 0.7819, 0.9115], ["O", 0.4049, 0.1015, 0.528], ["O", 0.5561, 0.549, 0.4738], ["Hf", 0.1894, 0.1839, 0.6015], ["O", 0.0564, 0.3446, 0.499], ["O", 0.9075, 0.1824, 0.8656], ["Si", 0.4465, 0.12, 0.651], ["O", 0.4174, 0.4607, 0.6284], ["O", 0.7507, 0.0624, 0.5189], ["O", 0.1682, 0.8885, 0.6646], ["O", 0.5393, 0.7934, 0.7488], ["Hf", 0.3206, 0.9001, 0.8371], ["O", 0.5224, 0.0518, 0.909], ["O", 0.3283, 0.598, 0.8901], ["O", 0.2264, 0.0277, 0.5689], ["O", 0.2435, 0.9712, 0.9555], ["O", 0.8174, 0.7154, 0.5709], ["O", 0.7009, 0.0183, 0.8659], ["O", 0.8486, 0.2978, 0.5458], ["O", 0.2504, 0.3303, 0.7663], ["Si", 0.6599, 0.0719, 0.6967], ["O", 0.0001, 0.7348, 0.9561], ["Hf", 0.0843, 0.074, 0.9319], ["O", 0.8136, 0.753, 0.7083], ["Si", 0.5936, 0.132, 0.9394], ["O", 0.1887, 0.5465, 0.5981], ["O", 0.3684, 0.0197, 0.6719], ["O", 0.643, 0.2439, 0.9171], ["O", 0.7273, 0.6029, 0.8304], ["O", 0.7487, 0.1653, 0.7174], ["Si", 0.9043, 0.2368, 0.5841], ["O", 0.9216, 0.7461, 0.778], ["Si", 0.6736, 0.1443, 0.4912], ["Si", 0.5617, 0.0375, 0.8638], ["Si", 0.2019, 0.1646, 0.8497], ["O", 0.1552, 0.5429, 0.8481], ["Si", 0.6288, 0.6032, 0.9292], ["O", 0.2922, 0.0621, 0.8483], ["O", 0.0371, 0.2014, 0.5778], ["O", 0.367, 0.3745, 0.9796], ["O", 0.8416, 0.4334, 0.6809], ["O", 0.2791, 0.5965, 0.5265], ["O", 0.3945, 0.1224, 0.6052], ["O", 0.9681, 0.2277, 0.9374], ["O", 0.5325, 0.6479, 0.9606], ["O", 0.1701, 0.1086, 0.6538], ["Si", 0.6732, 0.3616, 0.894], ["O", 0.0476, 0.9227, 0.4699], ["Hf", 0.8934, 0.3925, 0.5024], ["O", 0.6935, 0.552, 0.5391], ["Si", 0.3306, 0.3541, 0.8043], ["O", 0.209, 0.0039, 0.7268], ["Si", 0.4614, 0.7847, 0.5649], ["Si", 0.05, 0.4567, 0.8408], ["O", 0.7744, 0.4886, 0.4707], ["O", 0.2884, 0.7871, 0.7434], ["O", 0.932, 0.8789, 0.658], ["O", 0.8658, 0.9061, 0.9821], ["O", 0.2899, 0.7378, 0.9546], ["Hf", 0.878, 0.6828, 0.8292], ["O", 0.9361, 0.5294, 0.8369], ["O", 0.5842, 0.2307, 0.51], ["O", 0.8641, 0.396, 0.9774], ["O", 0.0664, 0.3912, 0.7998], ["O", 0.3758, 0.955, 0.7801], ["Si", 0.6834, 0.5721, 0.4922], ["O", 0.461, 0.3147, 0.7959], ["O", 0.6678, 0.234, 0.7855], ["O", 0.0364, 0.75, 0.7093], ["Si", 0.1308, 0.4019, 0.7578], ["O", 0.9164, 0.3597, 0.4331], ["O", 0.5851, 0.1002, 0.6568], ["O", 0.1632, 0.1681, 0.8956], ["O", 0.296, 0.4082, 0.6933], ["O", 0.2136, 0.6065, 0.6735], ["O", 0.7362, 0.8113, 0.8381], ["Si", 0.7185, 0.7962, 0.5906], ["Si", 0.9473, 0.1192, 0.8244], ["O", 0.2399, 0.2637, 0.5447], ["O", 0.9414, 0.9626, 0.5478], ["O", 0.7711, 0.231, 0.4694], ["O", 0.6983, 0.0597, 0.9591], ["O", 0.0328, 0.3676, 0.7256], ["O", 0.4479, 0.8796, 0.9687], ["Si", 0.9237, 0.7039, 0.7331], ["O", 0.5982, 0.7633, 0.5701], ["Si", 0.7819, 0.227, 0.7588], ["O", 0.9006, 0.3164, 0.6219], ["Si", 0.2394, 0.6409, 0.924], ["Hf", 0.0979, 0.9622, 0.527], ["O", 0.6258, 0.6904, 0.8925], ["O", 0.5035, 0.1769, 0.9716], ["O", 0.8299, 0.1213, 0.59], ["O", 0.7116, 0.7086, 0.482], ["Si", 0.1512, 0.2473, 0.5088], ["O", 0.434, 0.917, 0.5781], ["Si", 0.1262, 0.5908, 0.6362], ["O", 0.1779, 0.5285, 0.7453], ["O", 0.3377, 0.8681, 0.8949], ["O", 0.4254, 0.4058, 0.5444], ["Si", 0.3338, 0.8666, 0.9408], ["Si", 0.8951, 0.4466, 0.6376], ["O", 0.348, 0.4907, 0.8171], ["O", 0.4021, 0.6859, 0.5901], ["Si", 0.638, 0.6997, 0.8445], ["O", 0.0667, 0.7171, 0.6315], ["O", 0.4433, 0.3414, 0.4536], ["O", 0.1075, 0.1112, 0.9883], ["O", 0.0861, 0.1368, 0.8236], ["O", 0.3919, 0.5813, 0.7283], ["O", 0.5599, 0.0479, 0.7283], ["O", 0.8133, 0.3691, 0.8967], ["Si", 0.9283, 0.2918, 0.8941], ["O", 0.8854, 0.1685, 0.7854], ["O", 0.5235, 0.7029, 0.82], ["Si", 0.3702, 0.0353, 0.567], ["O", 0.8211, 0.3585, 0.7511], ["O", 0.9013, 0.9862, 0.8309], ["O", 0.6162, 0.0575, 0.4577], ["O", 0.139, 0.7096, 0.9008], ["O", 0.9149, 0.5293, 0.536], ["O", 0.4141, 0.7769, 0.5198], ["O", 0.5039, 0.9353, 0.8385], ["O", 0.2452, 0.3236, 0.6246], ["O", 0.1202, 0.1331, 0.4213], ["O", 0.7382, 0.9607, 0.6872], ["Si", 0.818, 0.0192, 0.5584], ["Hf", 0.4151, 0.2745, 0.512], ["Si", 0.0533, 0.8106, 0.6662], ["O", 0.2527, 0.2635, 0.4735], ["O", 0.2532, 0.7264, 0.4643], ["Si", 0.2821, 0.7259, 0.512], ["O", 0.2665, 0.2853, 0.8398], ["O", 0.9291, 0.7525, 0.8795], ["O", 0.1893, 0.8184, 0.529], ["O", 0.0339, 0.3681, 0.8777], ["Si", 0.2724, 0.5369, 0.7092], ["O", 0.5331, 0.154, 0.8404], ["Si", 0.2859, 0.5887, 0.8443], ["O", 0.424, 0.2496, 0.6656], ["O", 0.1048, 0.1187, 0.5039], ["O", 0.0199, 0.5027, 0.645], ["Si", 0.2283, 0.0075, 0.6791]]}, "structure_after_r2scan": {"lattice_angstrom": [[11.592, 0.0, 0.0], [0.0, 11.592, 0.0], [0.0, 0.0, 34.229]], "sites_fractional": [["Ge", 0.0452, 0.9913, 0.4275], ["Ge", 0.2315, 0.2288, 0.4249], ["Ge", 0.9827, 0.4707, 0.4125], ["Ge", 0.3031, 0.786, 0.4253], ["Ge", 0.5203, 0.9773, 0.4226], ["Ge", 0.78, 0.2664, 0.4219], ["Ge", 0.4957, 0.4531, 0.4364], ["Ge", 0.7753, 0.7992, 0.4583], ["Ge", 0.1341, 0.3677, 0.3779], ["Sn", 0.3929, 0.1269, 0.3845], ["Ge", 0.1466, 0.87, 0.3788], ["Sn", 0.3927, 0.6078, 0.3868], ["Ge", 0.6337, 0.3812, 0.3837], ["Sn", 0.8835, 0.0994, 0.3838], ["Ge", 0.6459, 0.8489, 0.3828], ["Sn", 0.8562, 0.6598, 0.3932], ["Ge", 0.0002, 0.2449, 0.3394], ["Ge", 0.2564, 0.004, 0.3388], ["Ge", 0.0052, 0.7504, 0.3412], ["Ge", 0.2516, 0.5002, 0.339], ["Ge", 0.5116, 0.2602, 0.3393], ["Ge", 0.7413, 0.9891, 0.3387], ["Ge", 0.5062, 0.7494, 0.34], ["Ge", 0.7563, 0.5067, 0.3421], ["Ge", 0.125, 0.125, 0.2977], ["Ge", 0.375, 0.375, 0.2977], ["Ge", 0.125, 0.625, 0.2977], ["Ge", 0.375, 0.875, 0.2977], ["Ge", 0.625, 0.125, 0.2977], ["Ge", 0.875, 0.375, 0.2977], ["Ge", 0.625, 0.625, 0.2977], ["Ge", 0.875, 0.875, 0.2977], ["Ge", 0.0041, 0.9959, 0.2568], ["Ge", 0.2459, 0.2541, 0.2568], ["Ge", 0.0041, 0.4959, 0.2568], ["Ge", 0.2459, 0.7541, 0.2568], ["Ge", 0.5041, 0.9959, 0.2568], ["Ge", 0.7459, 0.2541, 0.2568], ["Ge", 0.5041, 0.4959, 0.2568], ["Ge", 0.7459, 0.7541, 0.2568], ["Ge", 0.125, 0.375, 0.2131], ["Sn", 0.375, 0.125, 0.2131], ["Ge", 0.125, 0.875, 0.2131], ["Sn", 0.375, 0.625, 0.2131], ["Ge", 0.625, 0.375, 0.2131], ["Sn", 0.875, 0.125, 0.2131], ["Ge", 0.625, 0.875, 0.2131], ["Sn", 0.875, 0.625, 0.2131], ["Ge", 0.0041, 0.2541, 0.1693], ["Ge", 0.2459, 0.9959, 0.1693], ["Ge", 0.0041, 0.7541, 0.1693], ["Ge", 0.2459, 0.4959, 0.1693], ["Ge", 0.5041, 0.2541, 0.1693], ["Ge", 0.7459, 0.9959, 0.1693], ["Ge", 0.5041, 0.7541, 0.1693], ["Ge", 0.7459, 0.4959, 0.1693], ["Ge", 0.125, 0.125, 0.1284], ["Ge", 0.375, 0.375, 0.1284], ["Ge", 0.125, 0.625, 0.1284], ["Ge", 0.375, 0.875, 0.1284], ["Ge", 0.625, 0.125, 0.1284], ["Ge", 0.875, 0.375, 0.1284], ["Ge", 0.625, 0.625, 0.1284], ["Ge", 0.875, 0.875, 0.1284], ["Ge", 0.9967, 0.0056, 0.0873], ["Ge", 0.2339, 0.2582, 0.0874], ["Ge", 0.0057, 0.4966, 0.0854], ["Ge", 0.2377, 0.7574, 0.0873], ["Ge", 0.5047, 0.9929, 0.0866], ["Ge", 0.7361, 0.266, 0.0861], ["Ge", 0.4986, 0.5052, 0.0859], ["Ge", 0.7412, 0.756, 0.0885], ["Ge", 0.1142, 0.3708, 0.0376], ["Sn", 0.3694, 0.1281, 0.0478], ["Ge", 0.1117, 0.8778, 0.0453], ["Sn", 0.3603, 0.629, 0.0417], ["Ge", 0.621, 0.3927, 0.0394], ["Sn", 0.8648, 0.1374, 0.0429], ["Ge", 0.6212, 0.8666, 0.042], ["Sn", 0.8733, 0.6331, 0.0452], ["Ge", 0.9552, 0.2817, 0.9921], ["Ge", 0.2164, 0.0191, 0.0071], ["Ge", 0.9583, 0.795, 0.0022], ["Ge", 0.2597, 0.4738, 0.9977], ["Ge", 0.4663, 0.2824, 0.0058], ["Ge", 0.7482, 0.9909, 0.0027], ["Ge", 0.4909, 0.7533, 0.9973], ["Ge", 0.7655, 0.5047, 0.9961], ["O", 0.7149, 0.9055, 0.5748], ["Hf", 0.3819, 0.6861, 0.7661], ["Si", 0.3182, 0.3458, 0.6546], ["O", 0.0329, 0.9158, 0.9154], ["O", 0.6154, 0.3565, 0.8506], ["O", 0.1959, 0.5293, 0.9546], ["Hf", 0.3204, 0.511, 0.5797], ["O", 0.2929, 0.6989, 0.8242], ["O", 0.701, 0.7805, 0.6391], ["O", 0.6997, 0.938, 0.7884], ["O", 0.7378, 0.5923, 0.9544], ["O", 0.7927, 0.4943, 0.6098], ["O", 0.1598, 0.8875, 0.8038], ["Si", 0.7745, 0.8328, 0.6755], ["Si", 0.8765, 0.4165, 0.7267], ["Si", 0.7501, 0.9429, 0.8314], ["Hf", 0.5355, 0.9028, 0.7744], ["Si", 0.5531, 0.2653, 0.8209], ["O", 0.4039, 0.8915, 0.442], ["Si", 0.7954, 0.5576, 0.5678], ["Si", 0.2197, 0.8847, 0.7613], ["O", 0.8881, 0.5493, 0.74], ["O", 0.5963, 0.4613, 0.9181], ["Si", 0.0145, 0.7758, 0.9134], ["O", 0.394, 0.0882, 0.5325], ["O", 0.5455, 0.5357, 0.4756], ["Hf", 0.167, 0.1622, 0.6039], ["O", 0.0402, 0.327, 0.5004], ["O", 0.8931, 0.1773, 0.8681], ["Si", 0.417, 0.1022, 0.6557], ["O", 0.3861, 0.4412, 0.6301], ["O", 0.7375, 0.0518, 0.5183], ["O", 0.1401, 0.8674, 0.6666], ["O", 0.5091, 0.7678, 0.7423], ["Hf", 0.3052, 0.8882, 0.8379], ["O", 0.5172, 0.0393, 0.9104], ["O", 0.3173, 0.5885, 0.8918], ["O", 0.2084, 0.0085, 0.5692], ["O", 0.2367, 0.9666, 0.9567], ["O", 0.797, 0.6949, 0.5751], ["O", 0.6811, 0.033, 0.8593], ["O", 0.8303, 0.2811, 0.5489], ["O", 0.2278, 0.3216, 0.7681], ["Si", 0.6312, 0.0546, 0.7028], ["O", 0.9911, 0.7288, 0.958], ["Hf", 0.0732, 0.0678, 0.9338], ["O", 0.7844, 0.7375, 0.7104], ["Si", 0.587, 0.1233, 0.9399], ["O", 0.1619, 0.5335, 0.5986], ["O", 0.3407, 0.9997, 0.6759], ["O", 0.6328, 0.2361, 0.9175], ["O", 0.7035, 0.6058, 0.8324], ["O", 0.7196, 0.1509, 0.722], ["Si", 0.8819, 0.2147, 0.5869], ["O", 0.8954, 0.7348, 0.7802], ["Si", 0.6621, 0.1356, 0.4912], ["Si", 0.5418, 0.044, 0.8635], ["Si", 0.1854, 0.1553, 0.8496], ["O", 0.138, 0.5373, 0.8513], ["Si", 0.6138, 0.5958, 0.9306], ["O", 0.2726, 0.0511, 0.846], ["O", 0.0148, 0.1796, 0.5802], ["O", 0.3664, 0.3736, 0.9811], ["O", 0.8186, 0.4151, 0.6839], ["O", 0.2593, 0.5774, 0.5261], ["O", 0.3687, 0.1017, 0.6093], ["O", 0.9568, 0.2224, 0.9399], ["O", 0.524, 0.6386, 0.9646], ["O", 0.1443, 0.087, 0.6558], ["Si", 0.6602, 0.3557, 0.8952], ["O", 0.0412, 0.9092, 0.4691], ["Hf", 0.8792, 0.3771, 0.5066], ["O", 0.6797, 0.5315, 0.5406], ["Si", 0.312, 0.3457, 0.805], ["O", 0.182, 0.9817, 0.7297], ["Si", 0.4401, 0.7657, 0.5673], ["Si", 0.0315, 0.4521, 0.8439], ["O", 0.7649, 0.4727, 0.4723], ["O", 0.2423, 0.7585, 0.7432], ["O", 0.9053, 0.8652, 0.6612], ["O", 0.8682, 0.9091, 0.985], ["O", 0.2853, 0.7333, 0.9562], ["Hf", 0.8582, 0.6771, 0.8324], ["O", 0.9169, 0.5244, 0.8405], ["O", 0.5677, 0.2196, 0.5081], ["O", 0.8644, 0.3986, 0.9797], ["O", 0.0469, 0.3838, 0.8035], ["O", 0.3559, 0.9034, 0.7794], ["Si", 0.6735, 0.5562, 0.494], ["O", 0.4443, 0.3117, 0.7962], ["O", 0.6459, 0.2114, 0.7919], ["O", 0.0073, 0.7314, 0.7115], ["Si", 0.1054, 0.3902, 0.7605], ["O", 0.91, 0.3488, 0.4319], ["O", 0.5546, 0.085, 0.6635], ["O", 0.1499, 0.157, 0.8961], ["O", 0.2597, 0.3922, 0.6945], ["O", 0.1848, 0.5921, 0.6739], ["O", 0.7241, 0.8121, 0.8491], ["Si", 0.6965, 0.7789, 0.592], ["Si", 0.9293, 0.1129, 0.8265], ["O", 0.221, 0.2448, 0.5471], ["O", 0.9237, 0.9449, 0.5466], ["O", 0.762, 0.225, 0.4712], ["O", 0.6939, 0.0525, 0.9595], ["O", 0.0033, 0.3519, 0.7305], ["O", 0.4415, 0.8763, 0.9703], ["Si", 0.8941, 0.6889, 0.7355], ["O", 0.5757, 0.7397, 0.5733], ["Si", 0.7554, 0.2136, 0.7627], ["O", 0.874, 0.2905, 0.6257], ["Si", 0.2327, 0.6364, 0.9261], ["Hf", 0.0827, 0.946, 0.5278], ["O", 0.5961, 0.6824, 0.8942], ["O", 0.5, 0.1688, 0.9732], ["O", 0.8083, 0.0975, 0.5909], ["O", 0.703, 0.6926, 0.4845], ["Si", 0.1356, 0.2304, 0.5105], ["O", 0.414, 0.8982, 0.5806], ["Si", 0.0971, 0.5727, 0.6371], ["O", 0.1477, 0.5165, 0.7463], ["O", 0.3327, 0.8633, 0.8961], ["O", 0.4067, 0.3891, 0.5465], ["Si", 0.3278, 0.8625, 0.9419], ["Si", 0.8719, 0.4223, 0.6406], ["O", 0.3287, 0.4815, 0.8185], ["O", 0.3755, 0.6677, 0.5915], ["Si", 0.6202, 0.707, 0.8472], ["O", 0.0307, 0.6962, 0.6339], ["O", 0.424, 0.3335, 0.4532], ["O", 0.1031, 0.1109, 0.9898], ["O", 0.0676, 0.1322, 0.8243], ["O", 0.3617, 0.5636, 0.7286], ["O", 0.5371, 0.0252, 0.7358], ["O", 0.7999, 0.3643, 0.8995], ["Si", 0.9145, 0.2863, 0.8964], ["O", 0.8635, 0.1589, 0.788], ["O", 0.5171, 0.7353, 0.8182], ["Si", 0.3523, 0.0178, 0.57], ["O", 0.7889, 0.3465, 0.7547], ["O", 0.8856, 0.9799, 0.8336], ["O", 0.6118, 0.0519, 0.4555], ["O", 0.1333, 0.7074, 0.9034], ["O", 0.9006, 0.5119, 0.5405], ["O", 0.3957, 0.7594, 0.5218], ["O", 0.4832, 0.947, 0.8366], ["O", 0.2136, 0.3051, 0.6262], ["O", 0.1203, 0.1238, 0.4207], ["O", 0.712, 0.9466, 0.6915], ["Si", 0.7995, 0.9999, 0.5576], ["Hf", 0.3985, 0.2594, 0.5143], ["Si", 0.0237, 0.7913, 0.6685], ["O", 0.2404, 0.2488, 0.4761], ["O", 0.2457, 0.7122, 0.4642], ["Si", 0.2652, 0.7079, 0.5128], ["O", 0.2513, 0.276, 0.8409], ["O", 0.9216, 0.7432, 0.8818], ["O", 0.1695, 0.7994, 0.5285], ["O", 0.0201, 0.3641, 0.8812], ["Si", 0.2408, 0.5222, 0.7098], ["O", 0.4998, 0.1687, 0.8494], ["Si", 0.2694, 0.5788, 0.8464], ["O", 0.3894, 0.2319, 0.669], ["O", 0.089, 0.1025, 0.5037], ["O", 0.9982, 0.4764, 0.646], ["Si", 0.2004, 0.9858, 0.6819]]}, "definitions": "The barrier for holes is the channel's valence edge less the insulator's, and that for electrons is the insulator's conduction edge less the channel's. By our own rule, the glass's valence edge passes over one filled level for every 20 anions, which in oxides usually puts it 0.2 to 0.7 eV under the highest, and with nitrogen can put it further. Its conduction edge passes over up to as many empty levels that are spread over fewer than ten atoms.", "notes_on_the_results": {"caveats": ["The channel has next to no gap in this calculation, and any that the real one has would lower the barrier for electrons."]}, "run_times": ["r²SCAN and HSE06 on the channel's crystal in our DFT code (8 atoms): 55 s on 16 vCPUs (Intel Xeon).", "melt, quench and vibrations of the glass with PET-MAD, 6 runs (105 atoms): 878 to 936 s each on 4 vCPUs (Intel Xeon).", "r²SCAN relaxation of the glass in our DFT code, 6 runs (105 atoms): 92 to 231 s each on 16 vCPUs (AMD EPYC, Intel Xeon).", "levels of the glass in our DFT code, once with HSE06 and twice with dielectric-dependent PBE0, 6 runs (105 atoms): 227 to 608 s each on 16 vCPUs (AMD EPYC, Intel Xeon).", "melt and quench of the insulator on the channel with PET-MAD, 10 runs (254 atoms): 871 to 1,329 s each on 16 vCPUs (AMD EPYC, Intel Xeon).", "r²SCAN relaxation of the stack in our DFT code, 10 runs (254 atoms): 253 to 1,025 s each on 16 vCPUs (AMD EPYC, Intel Xeon)."]}